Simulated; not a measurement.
{"formula": "Li4WO5", "space_group": "P-1", "property": "point defect", "of": {"defect": "Tb on Li's site", "site": ["Li", "2i", 0.0703, 0.1929, 0.6977]}, "method": {"name": "HSE06 supercell at one k-point, with the atoms held where r²SCAN left them after a search in PBEsol, and corrected for its size, with the 4f electrons of Tb held in the core, as many as Tb³⁺ has", "program": "VASP 6.6.1, with our DFT code for the band gap and the permittivities, and pydefect 0.10.1 for the correction", "known_error": "This sort of defect wasn't checked systematically, but donors' levels deeper than 0.1 eV were 0.3 eV from measured ones on average, and anion vacancies' 0.5 eV; any level at which the 4f shell of Tb gains or loses an electron is missing, and so is any charge that needs one."}, "notes": ["The 4f electrons of Tb are held in the core, so any band edge, level or trapping that they would bring is left out.", "Only the nearest neighbours are listed, so longer bonds may be left out.", "The remaining notes are on the crystal's structure and ground state.", "In a wide-gap oxide of Ti, V, Nb, Ta, Mo or W, the gap in r²SCAN is typically 0 to 15% below the measured edge of absorption, by our tests."], "caution": "Some of these results are doubtful; see the notes after them.", "values": {"host_band_gap_eV": 5.06, "stable_charges": null, "transition_levels": [{"charges": "+2/0", "above_valence_band_eV": 3.85, "below_conduction_band_eV": 1.21}, {"charges": "0/-2", "above_valence_band_eV": 4.11, "below_conduction_band_eV": 0.95}, {"charges": "-2/-4", "above_valence_band_eV": null, "below_conduction_band_eV": null}]}, "structure": {"cell": {"a": 5.059, "b": 5.094, "c": 7.703, "alpha": 108.5, "beta": 101.8, "gamma": 101.29}, "sites": [["Li", "1a", 0, 0, 0], ["Li", "1f", 0.5, 0, 0.5], ["Li", "2i", 0.0703, 0.1929, 0.6977], ["Li", "2i", 0.1945, 0.3846, 0.3893], ["Li", "2i", 0.2788, 0.5965, 0.0982], ["W", "2i", 0.3917, 0.7795, 0.7821], ["O", "2i", 0.0737, 0.6094, 0.8451], ["O", "2i", 0.1663, 0.8118, 0.5722], ["O", "2i", 0.2779, 0.0107, 0.249], ["O", "2i", 0.3684, 0.1752, 0.9583], ["O", "2i", 0.4494, 0.4313, 0.664]], "relaxed_in": "r²SCAN", "starting_structure": "a calculated one from the Open Quantum Materials Database"}, "ground_state": {"method": "r²SCAN", "program": "our DFT code", "energy_above_hull_meV_per_atom": 0, "magnetic_order": "none"}, "notes_on_the_results": {"notes": ["Charges from +2 to −4 were calculated, in a supercell of 100 atoms whose images lie 10.1 Å apart. There, at one mean-value k-point, away from Γ, VASP relaxed 29 defect structures with PBEsol, and then, with r²SCAN, the best at each charge that the defect held. A relaxation stops, often at its first step in the second functional, once it is predicted to gain under 4 meV more in the first or 8 meV in the second, and that gain is counted. One that runs out of steps may have up to 50 meV left. The size correction (after Kumagai and Oba) uses a static permittivity of 15 to 23 by axis. Of three sites it is on the one that is lowest at a charge of +2, by 0.33 and 0.66 eV in PBEsol. Its other charges were started only there, and on another site its levels may differ. Of the five sites that Li has, only three were calculated.", "VASP then ran HSE06 on seven of the defect's structures and on the perfect cell, with the atoms held. Those are the states that were stable in r²SCAN or might become so, and the hybrid hasn't tested any other charge. The valence-band top is the perfect cell's highest level, moved by r²SCAN's step from its k-point to the true top, and the gap of 5.1 eV is HSE06's by our DFT code. These values leave out spin–orbit coupling, which narrows the ground state's gap by 0.07 eV.", "The study in r²SCAN has these doubts. At a charge of −4, but for the move of the conduction-band bottom to HSE06's, electrons are bound hardly more deeply than in the perfect crystal, if at all, and may lie on the host. So that charge isn't counted. By this method an electron also traps itself in the perfect crystal, by 0.86 eV, so no more than the rest of its depth binds it to the defect. Whether a charge more negative than −2 is stable isn't known, since that turns on an energy that this method can't give. The hybrid ran only on its structures, so a level beside a charge of −4 isn't settled here either.", "As the Fermi level rises through the gap, the defect's charge seems to go from +2 to 0, then −2, then −4. (+2/0) lies 3.85 eV above the valence-band top and 1.21 eV below the conduction-band bottom. It takes more than one electron at once, but there the charge +1 lies 0.08 eV higher, so near that a negative U isn't shown. (0/−2) lies 4.11 eV above the valence-band top and 0.95 eV below the conduction-band bottom. It takes more than one electron at once (negative U), and there the charge −1 lies 0.16 eV higher. (−2/−4) isn't settled, and came out 4.18 eV above the valence-band top and 0.88 eV below the conduction-band bottom. It takes more than one electron at once (negative U), and there the charge −3 lies 0.24 eV higher.", "Counting from the valence-band top, the study from r²SCAN's energies, in the same gap, has (+2/+1) at 3.53 eV; (+1/−2) unsettled at 4.26 eV; (−2/−4) at 4.27 eV. That study's energy at a charge of +1 isn't plain r²SCAN's, whose self-interaction tends to spread a carrier. The trapped electron's energy is taken from its orbital, as calculated in the same structure without that carrier. Not all of that study's levels are settled.", "At a charge of +2, it has 6 O at 2.15 to 2.28 Å, where Li had 6 O at 2.05 to 2.29 Å. At a charge of 0, it has 6 O at 2.16 to 2.27 Å, where Li had 6 O at 2.05 to 2.29 Å. At a charge of −2, it has 6 O at 2.17 to 2.27 Å, where Li had 6 O at 2.05 to 2.29 Å. At a charge of −4, it has 6 O at 2.14 to 2.27 Å, where Li had 6 O at 2.05 to 2.29 Å.", "With self-interaction taken out, the study in r²SCAN traps an electron 1.53 eV from the conduction-band bottom, at a charge of +1. Methods can differ by half an eV or more on such a carrier, even on one structure.", "In the study in r²SCAN, the last electron at a charge of −2 is bound hardly more deeply, if at all, than one that traps itself in the perfect crystal, which gains 0.86 eV with its self-interaction avoided. So it may belong or pass to the host, and that charge may not be stable. In such a compound of W, HSE06's gap may be too wide as well as too narrow, and the levels' depths err with it.", "The remaining notes are on the crystal's structure and ground state.", "Learned potentials relaxed some other structures of this formula and put them higher, and DFT didn't calculate them, so one may still be lower."]}, "run_times": {"this_property": ["Our DFT code, r²SCAN single point (20 atoms, 72 k-points): 14 s on 4 vCPUs (AMD EPYC).", "Our DFT code, HSE06 single point with band energies (20 atoms, 40 k-points, bands at 7 k-points): 95 s on 16 vCPUs (AMD EPYC).", "Our DFT code, r²SCAN single point with band energies (20 atoms, 120 k-points, bands at 4 k-points): 5 s on 16 vCPUs (AMD EPYC).", "Our DFT code, r²SCAN DFPT Γ-point phonons, permittivity and Born charges with their ground state (20 atoms, 72 k-points, further k-points of its own for the field's response): 46 s on 16 vCPUs (AMD EPYC).", "pydefect, finite-size charge corrections, 43 runs: 2 to 4 s each on 4 vCPUs, summing to 99 s.", "Its runs, timed or not, include those on the perfect crystal, and the semilocal search for the defect's structures."]}}